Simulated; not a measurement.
{"formula": "Na3Ce2MnS6", "space_group": "C2/m", "property": "plasma frequency and Fermi velocity", "method": {"name": "r²SCAN", "program": "The DFT code and BoltzTraP2 26.3.1", "known_error": "In our tests on 28 metals, its plasma frequencies missed the measured ones by 13% in the median and were mostly too high, most of all in the magnets Fe and FeSn, at 1.7 and 2.6 times the measured."}, "notes": ["BoltzTraP2 interpolated the bands from 582 irreducible k-points. The sums over the Fermi surface are at 300 K, without spin–orbit coupling. The plasma frequency is Drude's, unscreened. All electrons are taken to have one mean free path λ, which isn't calculated. Correlations that make electrons heavier are left out.", "These are the figures of the magnetic order that is given, and can change much with that order.", "Where Ce's 4f states lie at the Fermi level, their correlation can make the real velocity and plasma frequency far lower.", "The remaining notes are on the crystal's structure and ground state.", "r²SCAN leaves the 4f electron of trivalent Ce at the Fermi level, which can make an insulator a metal. A partly filled 4f shell has several states in r²SCAN, and a calculation can end in one that is up to 0.1 eV per atom above the lowest.", "Without a U, r²SCAN can turn an insulating sulfide or selenide with moments into a metal, as r²SCAN did GaV₄S₈ in our tests, though most such metals had no gap in HSE06 either.", "r²SCAN can give a metal moments that are too large, or that the real one lacks, and can choose the wrong order."], "caution": "Some of these results are doubtful; see the notes after them.", "structure": {"cell": {"a": 6.914, "b": 11.949, "c": 6.99, "beta": 109.23}, "sites": [["Na", "2a", 0, 0, 0], ["Na", "4g", 0, 0.335, 0], ["Ce", "4h", 0, 0.1671, 0.5], ["Mn", "2d", 0, 0.5, 0.5], ["S", "4i", 0.2531, 0, 0.7257], ["S", "8j", 0.2371, 0.3385, 0.7274]], "relaxed_in": "r²SCAN", "starting_structure": "a calculated one from the Alexandria database"}, "values": {"plasma_frequency_eV": 0.17, "rms_fermi_velocity_1e5_m_per_s": 0.15, "resistivity_times_mean_free_path_1e-16_ohm_m2": 251, "lowest_plasma_frequency_eV": 0.05, "highest_plasma_frequency_eV": 0.21, "resistivity_times_mean_free_path_along_best_axis_1e-16_ohm_m2": 170, "resistivity_times_mean_free_path_along_worst_axis_1e-16_ohm_m2": null, "spin_polarisation_of_current_percent": 100}, "ground_state": {"method": "r²SCAN", "program": "dft", "energy_above_hull_meV_per_atom": 16, "magnetic_order": "ferromagnetic", "kind_of_order_is_decided_in_this_method": false}, "notes_on_the_results": {"notes": ["Those differ slightly, which adds to the error of any difference between the runs, and can by itself fail a check.", "The plasma frequency is 0.21 eV along a, 0.20 along b and 0.05 normal to the ab plane, with a root mean square of 0.17.", "The resistivity times λ is 170 × 10⁻¹⁶ Ω m² along a, 176 along b and 2600 normal to the ab plane, with a harmonic mean of 251. A product of over 999 isn't given as a value, since it is only rough, and the k-mesh's noise can make it far too low.", "The mean plasma frequency is 0.17 eV for the majority spin and 0.00 eV for the minority spin, which add in squares. In these sums the two spins have 1.21 and 0.00 states per eV and atom. With one relaxation time, the current's spin polarisation is 100%, in favour of the majority spin.", "A plasma frequency under 0.2 eV may be mostly the k-mesh's noise.", "The remaining notes are on the crystal's structure and ground state.", "The magnetic order is undecided, since the states that were compared may fill their orbitals differently.", "The ground state's Fermi level lies less than 0.1 eV above a gap of about 0.5 eV, with 1 electron between them for every 12 atoms, and less than 0.1 eV below a gap of about 0.6 eV, with 1 hole between them for every 12 atoms."]}, "run_times": {"this_property": ["r²SCAN single point with band energies, 8 runs (12 atoms, 7×7×7 k-mesh, spin-polarised): from 19 s (bands at 84 k-points) to 1.7 min (bands at 582 k-points) on 16 vCPUs, summing to 6.2 min.", "r²SCAN single point with band energies (12 atoms, 7×7×7 k-mesh, bands at 84 k-points, spin-polarised): 2.0 min on 16 vCPUs (Intel Xeon).", "BoltzTraP2, band interpolation and Boltzmann transport, 3 runs (12 atoms, 2 bands): from 2 s (84 irreducible k-points) to 2 s (582 irreducible k-points) on 4 vCPUs (Intel Xeon), summing to 6 s.", "Together these used 2.2 vCPU-hours."]}}